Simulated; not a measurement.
{"formula": "Mn2Te3", "space_group": "P2_1/m", "property": "plasma frequency and Fermi velocity", "method": {"name": "r²SCAN", "program": "The DFT code and BoltzTraP2 26.3.1", "known_error": "In our tests on 28 metals, its plasma frequencies missed the measured ones by 13% in the median and were mostly too high, most of all in the magnets Fe and FeSn, at 1.7 and 2.6 times the measured."}, "notes": ["BoltzTraP2 interpolated the bands from 4192 irreducible k-points. The sums over the Fermi surface are at 300 K, without spin–orbit coupling. The plasma frequency is Drude's, unscreened. All electrons are taken to have one mean free path λ, which isn't calculated. Correlations that make electrons heavier are left out.", "These are the figures of the magnetic order that is given, and can change much with that order.", "The remaining notes are on the crystal's structure and ground state.", "r²SCAN can give a metal moments that are too large, or that the real one lacks, and can choose the wrong order.", "r²SCAN's large moments on Mn made several metals' volumes over 5% too large in our tests."], "caution": "The crystal's structure or ground state is in some doubt; see the notes after the results.", "structure": {"cell": {"a": 7.048, "b": 4.053, "c": 9.617, "beta": 103.12}, "sites": [["Mn", "2e", 0.1399, 0.25, 0.157], ["Mn", "2e", 0.275, 0.25, 0.5125], ["Te", "2e", 0.5243, 0.25, 0.32], ["Te", "2e", 0.7635, 0.25, 1.0067], ["Te", "2e", 0.9613, 0.25, 0.6555]], "relaxed_in": "r²SCAN", "starting_structure": "a calculated one from the Alexandria database"}, "values": {"plasma_frequency_eV": 2.58, "rms_fermi_velocity_1e5_m_per_s": 4.09, "resistivity_times_mean_free_path_1e-16_ohm_m2": 32.8, "lowest_plasma_frequency_eV": 2.38, "highest_plasma_frequency_eV": 2.74, "resistivity_times_mean_free_path_along_best_axis_1e-16_ohm_m2": 29.7, "resistivity_times_mean_free_path_along_worst_axis_1e-16_ohm_m2": 38.3, "spin_polarisation_of_current_percent": 97}, "ground_state": {"method": "r²SCAN", "program": "dft", "energy_above_hull_meV_per_atom": 38, "magnetic_order": "ferromagnetic"}, "notes_on_the_results": {"notes": ["The plasma frequency is 2.74 eV along c, 2.60 along b and 2.38 normal to the bc plane, with a root mean square of 2.58.", "The resistivity times λ is 29.7 × 10⁻¹⁶ Ω m² at 5° from the normal to the ab plane, 31.6 along b and 38.3 at 5° from a, with a harmonic mean of 32.8.", "The mean plasma frequency is 2.56 eV for the majority spin and 0.32 eV for the minority spin, which add in squares. In these sums the two spins have 0.40 and 0.01 states per eV and atom, with root-mean-square velocities of 4.10 and 3.95 × 10⁵ m/s. With one relaxation time, the current's spin polarisation is 97%, in favour of the majority spin.", "The remaining notes are on the crystal's structure and ground state.", "Another structure of this formula, one built by analogy with a form of Cr₂Te₃, in space group P-31c, lies 8 meV per atom below the crystal."]}, "run_times": {"this_property": ["r²SCAN single point with band energies, 19 runs (10 atoms, 336 k-points, spin-polarised): from 29 s (bands at 272 k-points) to 66 s (bands at 524 k-points) on 16 vCPUs (AMD EPYC), summing to 16 min.", "BoltzTraP2, band interpolation and Boltzmann transport, 4 runs (10 atoms, 13 bands): from 5 s (84 irreducible k-points) to 17 s (1,541 irreducible k-points) on 4 vCPUs (AMD EPYC), summing to 34 s.", "BoltzTraP2, band interpolation and Boltzmann transport (10 atoms, 13 bands, 4,192 irreducible k-points): 44 s on 32 vCPUs (AMD EPYC).", "Together these used 4.8 vCPU-hours."]}}